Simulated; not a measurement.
{"formula": "C4H6CdClN3O3S", "space_group": "P-1", "property": "relaxed structure and formation energy", "method": {"name": "r²SCAN+rVV10", "program": "dft", "known_error": "On molecular and organic crystals with hydrogen in our tests, none with a Hubbard U, it put 14 formation energies 0.1 eV per atom below their measured enthalpies, and made volumes 5% too small, on average. Its competing phases and elements may have used any of our builds. Put on one zero, their energies agreed within 0.13 meV per atom in nine of ten, but about one magnetic run in fifty ended in another state."}, "notes": ["A learned potential took the relaxation's first steps, and DFT finished it. No distortion of lower symmetry was looked for, except any that an order of spins or orbitals brings, so the crystal may be unstable against one.", "The hull is built from a list of measured and predicted phases of these elements, in the same method. Most of those were relaxed by a learned potential and then loosely by DFT, which in a few left the potential's cell as it was.", "The formation energy leaves out zero-point energy, which matters with so much hydrogen.", "An organic compound can lie far above the hull and still keep, since its bonds change only over high barriers.", "The groups are judged by their atoms' distances, and leave out bonds to metals.", "A label such as Cd1 counts that element's sites, in the structure's order.", "Our list of phases has no other structure of this formula, so none was compared.", "The gap in r²SCAN+rVV10 is typically 20 to 30% too narrow, by our tests."], "values": {"formation_energy_eV_per_atom": -0.509, "energy_above_hull_meV_per_atom": 205, "cohesive_energy_eV_per_atom": 4.38, "band_gap_eV": 5.15, "gap_is_direct": false, "least_direct_gap_eV": 5.17, "density_g_per_cm3": 2.69, "volume_Å3_per_atom": 10.54, "magnetic_order": "none", "covalent_groups_of_non_metals_per_formula_unit": {"C4H6N3O3S": 1}, "dimensions_of_bonding": 2, "is_polar": false, "nearest_neighbours_Å": {"C–H": 1.08, "C–N": 1.31, "O–S": 1.46, "Cd–N": 2.3, "Cd–Cl": 2.6}, "neighbours": {"Cd1 and Cd2": "2 N at 2.30 to 2.31 Å, 2 O at 2.33 to 2.34 Å and 2 Cl at 2.60 to 2.61 Å [CdN₂O₂Cl₂ octahedron]", "C1": "2 H at 1.09 Å (109° apart), 1 C at 1.52 Å and 1 S at 1.79 Å (C–C–S 111°)", "C2": "2 H at 1.09 Å (109° apart), 1 N at 1.46 Å and 1 C at 1.52 Å (N–C–C 112°)", "C3 and C4": "1 H at 1.08 Å and 2 N at 1.31 to 1.35 Å (N–C–N 109 to 110°)", "O1 and O2": "1 S at 1.47 Å and 1 Cd at 2.33 to 2.34 Å (S–O–Cd 135 to 138°)", "O3": "1 S at 1.46 Å", "N1 and N2": "1 C at 1.31 Å, 1 N at 1.37 Å (C–N–N 107 to 108°) and 1 Cd at 2.30 to 2.31 Å", "N3": "3 C (2 at 1.35 and 1 at 1.46 Å)", "H1, H2, H3, H4, H5 and H6": "1 C at 1.08 to 1.09 Å", "S": "3 O (1 at 1.46 and 2 at 1.47 Å) and 1 C at 1.79 Å", "Cl": "2 Cd at 2.60 and 2.61 Å (99° apart)"}, "shortest_distances_of_other_pairs_Å": {"Cd–Cd": 3.96}, "lowest_mixture_of_other_formulas": [{"formula": "C3H3O3N3", "space_group": "C2/c", "share_of_atoms": 0.421, "formation_energy_eV_per_atom": -0.711, "structure_is_from": "the Materials Project"}, {"formula": "NH4Cl", "space_group": "P-43m", "share_of_atoms": 0.316, "formation_energy_eV_per_atom": -0.706, "structure_is_from": "the Materials Project"}, {"formula": "CdS", "space_group": "P6_3mc", "share_of_atoms": 0.105, "formation_energy_eV_per_atom": -0.786, "structure_is_from": "the Materials Project"}, {"formula": "CO2", "space_group": "Pa-3", "share_of_atoms": 0.079, "formation_energy_eV_per_atom": -1.384, "structure_is_from": "the Materials Project"}, {"formula": "C", "share_of_atoms": 0.079}], "energy_above_that_mixture_meV_per_atom": 205}, "measured": ["Measured at 100 K: a = 6.148 Å, b = 7.935 Å, c = 8.595 Å, α = 94.45°, β = 102.64° and γ = 91.35° (Gómez et al., Dalton Transactions, 2013; COD 7021240). The relaxed volume is 1.7% smaller. In the measured cell, the relaxed fractional coordinates put every atom but H within 0.07 Å of its measured place, and every H within 0.18 Å. A measured place of H is often rough, above all where it was found with X-rays, which hardly see H and put it too near the atom that it is bonded to.", "Measured: volume 10.72 Å³/atom (100 K, diffraction)."], "structure": {"cell": {"a": 6.118, "b": 7.914, "c": 8.504, "alpha": 94.52, "beta": 102.26, "gamma": 91.86}, "sites": [["Cd", "1a", 0, 0, 0], ["Cd", "1c", 0, 0.5, 0], ["C", "2i", 0.1672, 0.3068, 0.4414], ["C", "2i", 0.2013, 0.1874, 0.5744], ["C", "2i", 0.445, 0.9193, 0.268], ["C", "2i", 0.4558, 0.6468, 0.259], ["O", "2i", 0.1215, 0.8864, 0.7741], ["O", "2i", 0.1366, 0.5764, 0.7774], ["O", "2i", 0.2643, 0.7215, 0.5695], ["N", "2i", 0.2591, 0.8557, 0.1721], ["N", "2i", 0.2659, 0.6829, 0.1667], ["N", "2i", 0.428, 0.2078, 0.6741], ["H", "2i", 0.0836, 0.21, 0.653], ["H", "2i", 0.1791, 0.0553, 0.5246], ["H", "2i", 0.1885, 0.4397, 0.4892], ["H", "2i", 0.28, 0.2844, 0.3589], ["H", "2i", 0.4959, 0.0521, 0.2953], ["H", "2i", 0.4856, 0.4789, 0.724], ["S", "2i", 0.1105, 0.7219, 0.6792], ["Cl", "2i", 0.2836, 0.2585, 0.0346]], "relaxed_in": "r²SCAN+rVV10", "before_relaxation": {"source": "a measured one from the Crystallography Open Database", "space_group": "P-1", "cell": {"a": 6.148, "b": 7.935, "c": 8.595, "alpha": 94.45, "beta": 102.64, "gamma": 91.35}, "sites": [["Cd", "1a", 0, 0, 0], ["Cd", "1c", 0, 0.5, 0], ["C", "2i", 0.1688, 0.3071, 0.4422], ["C", "2i", 0.1994, 0.1918, 0.5777], ["C", "2i", 0.4478, 0.916, 0.2614], ["C", "2i", 0.4563, 0.6441, 0.2566], ["O", "2i", 0.1118, 0.8866, 0.7728], ["O", "2i", 0.1306, 0.5793, 0.7799], ["O", "2i", 0.2613, 0.7212, 0.5758], ["N", "2i", 0.262, 0.8542, 0.1662], ["N", "2i", 0.2672, 0.6803, 0.1632], ["N", "2i", 0.4267, 0.2115, 0.678], ["H", "2i", 0.0904, 0.2188, 0.6445], ["H", "2i", 0.1699, 0.0727, 0.5326], ["H", "2i", 0.1937, 0.4265, 0.4871], ["H", "2i", 0.2801, 0.2823, 0.3769], ["H", "2i", 0.4883, 0.033, 0.2845], ["H", "2i", 0.496, 0.4669, 0.7246], ["S", "2i", 0.105, 0.7227, 0.681], ["Cl", "2i", 0.2782, 0.2569, 0.0328]]}}, "notes_on_the_results": {"notes": ["Through its 2 O, 2 N and 2 Cl, each Cd shares corners with 2 Cd (Cd–Cl–Cd 99°) and 2 S. Through its 3 O, S shares corners with 2 Cd. That count leaves out C.", "The strongest bonds, judged by their lengths, form layers, and the shortest contact between those is H–H at 2.27 Å. Between atoms other than H it is C–O at 3.12 Å.", "The formation energy is relative to hcp Cd, graphite, O₂ molecules, N₂ molecules, H₂ molecules, orthorhombic S₈ and Cl₂ molecules.", "The relaxed crystal is itself among the listed phases, and the Materials Project or the COD lists a sample in its space group.", "No moments survive from a start with parallel spins.", "The band gap is indirect, from Γ to the zone-boundary point k = (0, 0, 0.5). The least direct gap lies at the zone-boundary point k = (0, 0, 0.5). Here k is in the reciprocal axes of the conventional cell."]}, "run_times": {"relaxation_and_ground_state": ["The learned potential PET-MAD, first guess at the structure, which DFT may not use (38 atoms): 15 s on 4 vCPUs (Intel Xeon).", "r²SCAN+rVV10 single point (38 atoms, 24 k-points, spin-polarised): 7 s on 16 vCPUs (AMD EPYC).", "r²SCAN+rVV10 relaxation (38 atoms, 24 k-points, 12 steps): 47 s on 4 vCPUs (AMD EPYC 9R45).", "r²SCAN+rVV10 relaxation (38 atoms, 96 k-points, 2 steps): 4 s on one H100 GPU.", "r²SCAN+rVV10 single point with band energies (38 atoms, 24 k-points, bands at 106 k-points): 4 s on one H100 GPU.", "r²SCAN+rVV10 single point with band energies (38 atoms, 24 k-points, bands at 44 k-points): 21 s on 4 vCPUs (AMD EPYC 9R45).", "Together these used 7.4 vCPU-minutes and 7 s of an H100."]}}